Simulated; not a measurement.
{"formula": "Sr2Ca(BO3)2", "space_group": "C2/m", "property": "large polarons", "method": {"name": "r²SCAN, by Fröhlich's model and Feynman's solution of it, from the band masses, the Born charges and the vibrations at Γ", "program": "dft", "known_error": "In our tests on six simple semiconductors and halides, the electrons' coupling lay within 20% of the value that follows from measurements in five (listed by Devreese, arXiv:cond-mat/0004497) and was half of it in CuCl (whose measured phonon we took from memory), and holes, edges of d or f bands and compounds of Pb, Bi or Po weren't tested."}, "notes": ["Masses are in electron masses, at the polar phonons' energy from each band edge, and α is the Fröhlich coupling. The model leaves out short-range forces, which can trap a carrier whatever its α.", "Here k is in the reciprocal vectors of the cell that is given.", "The remaining notes are on the crystal's structure and ground state.", "The gap in r²SCAN is typically 20 to 30% too narrow, by our tests."], "caution": "Some of these results are doubtful; see the notes after them.", "values": {"electron_frohlich_coupling": 3.18, "electron_polaron_binding_meV": 177, "electron_polaron_mass_m_e": 1.2, "hole_frohlich_coupling": 6.07, "hole_polaron_binding_meV": null, "hole_polaron_mass_m_e": null, "mean_longitudinal_polar_phonon_meV": 53}, "structure": {"cell": {"a": 9.281, "b": 5.287, "c": 6.437, "beta": 119.08}, "sites": [["Sr", "4i", 0.2048, 0, 0.6831], ["Ca", "2a", 0, 0, 0], ["B", "4i", 0.4513, 0, 0.2524], ["O", "4i", 0.2827, 0, 0.1508], ["O", "8j", 0.0387, 0.2752, 0.2984]], "relaxed_in": "r²SCAN", "starting_structure": "a calculated one, made by putting other elements into a structure from the Materials Project or the Crystallography Open Database and relaxing it with the learned potential PET-OMat"}, "ground_state": {"method": "r²SCAN", "program": "dft", "energy_above_hull_meV_per_atom": 4, "magnetic_order": "none"}, "notes_on_the_results": {"notes": ["ε∞ is 3.04 and ε₀ is 11.5, and 1/ε∞ − 1/ε₀, as a mean over directions, is 0.242. The longitudinal polar modes that screen most lie between 25 and 165 meV. One mean stands for them only roughly.", "Electrons, at Γ: the conductivity mass is 0.60, and α uses ⟨√m⟩² = 0.62. Summed over the polar modes, α is 3.18, and with a mean phonon of 53 meV the length √(ħ/2mω) is 10.8 Å. The polaron is bound by 177 meV, and its mass is 1.2.", "Holes, at a point near k = (0.06, 0, −0.21): the conductivity mass is 1.8, and α uses ⟨√m⟩² = 2.2. Summed over the polar modes, α is 6.07, and with a mean phonon of 52 meV the length √(ħ/2mω) is 5.8 Å. The polaron is bound by 353 meV, and its mass is 65. With the band's anisotropy, the coupling is taken to add to the polaron's mass as α = 8.23 would in a round band. By direction and band, the masses run from about 1.0 to 14 or more, so one mass stands for them only roughly. The polaron's binding and mass count as no value, since so strongly coupled a carrier may well trap itself and hop, which a large polaron's model doesn't describe."]}, "run_times": {"this_property": ["r²SCAN DFPT Γ-point phonons, permittivity and Born charges with their ground state (11 atoms, 72 k-points, further k-points of its own for the field's response): 20 s on 16 vCPUs (AMD EPYC).", "r²SCAN single point with band energies (11 atoms, 72 k-points, bands at 105 k-points): 17 s on 4 vCPUs (AMD EPYC).", "r²SCAN single point with band energies (11 atoms, 72 k-points, bands at 196 k-points): 9 s on 16 vCPUs (AMD EPYC).", "Together these used 8.9 vCPU-minutes."]}}